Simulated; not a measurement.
{"formula": "Ba3Ag2Zn2Sb4", "space_group": "P-3m1", "property": "optical response and colour of a metal", "method": {"name": "r²SCAN+rVV10", "program": "dft", "known_error": "In our tests on 21 metals, its reflectance near 633 nm missed the measured one by 4 percentage points in the median, but by 19 to 28 in copper, TiN and AuAl₂, and in an earlier test by 38 in VN."}, "notes": ["The spectrum is that of independent particles, without local fields or spin–orbit coupling. The free electrons' damping isn't calculated, but taken as 0.1 eV. The transitions between bands are smeared by 0.1 eV, and their lifetimes, which would smooth peaks and dips, are left out.", "A reflectance is a flat surface's at normal incidence, and the colour is that of its mirror reflection in daylight. They and ε are means over polarisations. The film is free-standing and has that mean ε, and the sunlight is AM1.5G. The sphere is far smaller than the wavelength, and a value for a range is a mean over photon energy."], "caution": "Some of these results are doubtful; see the notes after them.", "values": {"unscreened_plasma_energy_of_free_electrons_eV": null, "polarisation_of_plasmon_and_onset": "none, as they are those of the mean ε", "lowest_plasmon_eV": null, "interband_onset_eV": null, "reflectance_percent": {"450 nm": 44, "550 nm": 47, "633 nm": 48, "650 nm": 48}, "permittivity_at_633_nm": {"ε1": 17, "ε2": 19}, "interband_ε2": {"0.5 eV": 1.3, "0.75 eV": 0.96, "1 eV": 0.86, "1.25 eV": 0.95, "1.5 eV": 2.9, "2 eV": 19, "3 eV": 12, "5 eV": 8.1}, "colour_CIELAB": {"L*": 74, "a*": 1, "b*": 3, "C*": 4}, "sunlight_absorbed_by_an_opaque_piece_percent": 60, "daylight_through_a_10_nm_film_percent": 25, "width_of_hyperbolic_range_eV": 0.0, "absorption_of_a_small_sphere_in_water_um2_per_um3": {"400 to 700 nm": 12, "700 to 1350 nm": 0.76}, "mean_interband_ε2_from_800_to_2500_nm": 1.2}, "structure": {"cell": {"a": 4.74, "c": 17.107}, "sites": [["Ba", "1a", 0, 0, 0], ["Ba", "2c", 0, 0, 0.275], ["Ag", "2d", "1/3", "2/3", 0.1389], ["Zn", "2d", "1/3", "2/3", 0.5624], ["Sb", "2d", "1/3", "2/3", 0.4015], ["Sb", "2d", "1/3", "2/3", 0.8635]], "relaxed_in": "r²SCAN+rVV10", "starting_structure": "a calculated one, made by putting other elements into a structure from the Materials Project or the Crystallography Open Database and relaxing it with the learned potential PET-OMat"}, "ground_state": {"method": "r²SCAN+rVV10", "program": "dft", "energy_above_hull_meV_per_atom": 38, "magnetic_order": "none"}, "notes_on_the_results": {"notes": ["In this method it is a semimetal, whose few free carriers depend on how the Fermi level is smeared. Their plasma energy comes out about 1.1 eV (1.4 across c and 0.2 along c), which is too rough to count as a value, and the plasmon gets none either.", "Up to 8 eV, the mean ε₂ of the transitions between bands has a local peak of 19 at 2.1 eV. It is already over 1 at 0.3 eV, the lowest energy that is looked at, so no onset is given. But it falls under 1 higher up. Counting only energies below 5 eV, it stays there longest from 0.88 eV, and that stretch ends at 1.28 eV.", "At 633 nm, depending on the polarisation, it reflects 49% across c and 47% along c, a contrast of 2 points.", "The absorption of a small sphere of it in water has no strong, clear peak between 0.5 and 5 eV, but rises to 68 μm² per μm³ by 5 eV. The sphere's plasmon needs ε₁ near −3.5 and a small ε₂.", "From 3.82 eV to 4.82 eV, ε₁ is negative for one polarisation and positive for another, and that is the widest of several such stretches. But to count as hyperbolic it has to be larger in size than ε₂ in both, and no such range is 0.05 eV wide. Within that stretch it comes nearest at 4.48 eV, where ε is −1.5 + 10i across c and 1.9 + 13i along c."]}, "run_times": {"this_property": ["r²SCAN+rVV10 single point with independent-particle optics (11 atoms, 225 k-points, 181 bands, k·p interpolation between the k-points): 2.0 min on 4 vCPUs (AMD EPYC)."]}}